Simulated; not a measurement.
{"material": "amorphous SiO₂ on monolayer MoSe₂", "family": "amorphous insulators on monolayer channels", "design": {"channel": "MoSe2", "host": "Si", "guest": null, "share": 0.1, "nitrogen": 0}, "what": "one periodic stack of amorphous SiO₂ and monolayer MoSe₂, with two interfaces", "formula": "Mo12H8O96Se24Si46", "method": "A stack is periodic, with one perfect trigonal prismatic sheet of 12 formula units between the two faces of a film of the insulator. The film was melted and quenched alone by the learned potential PET-MAD, with every mass set to 25 u, and four hydrogens on each face, which extra anions balance (two H₂O in an oxide). Restraints kept it within 21 Å, the anions apart, and each hydrogen on an anion near its face. That potential, with D3's dispersion, laid the sheet on the film and set the stack's height. Then r²SCAN+rVV10 relaxed its atoms for up to about eight steps at Γ, and r²SCAN at one other k-point lined up the sheet and the film's middle by the potentials at their atoms. The insulator's edges are medians over 6 cells of the glass alone, which PET-MAD quenched and r²SCAN relaxed. They are from PBE0 with 1/ε∞ of exact exchange, in one snapshot of PET-MAD's zero-point and 300 K vibrations. The sheet is cut from the 2H crystal, as r²SCAN+rVV10 relaxes that. Its edges are the free sheet's in HSE06, each moved as spin–orbit coupling moves r²SCAN's. The code is our DFT code, but for the crystal, the spin–orbit shifts and the glass's ε∞, which are VASP's.", "check_against_measurements": {"summary": "This method failed its check, against 20 barriers for holes by photoemission on MoS₂ and WS₂ of one or more layers. A change of insulator was 1.31 eV off (root mean square), where 0.5 was allowed and predicting no change gives 1.28. The values were 1.0 eV off, and the worst, one each of TiO₂ and ZnO, 2.5 eV. Three changes of channel on silica were 0.95 eV off, against 0.57. Six conduction edges by internal photoemission were from 0.4 eV too low to 1.4 eV too high. These figures are from before hydrogen was tethered to the anions in the melt. The channel's gap, which the barrier for electrons subtracts, is unchecked, as are the density, the permittivity and the bonds.", "properties": {}}, "caveats": ["The barriers rest on the dipoles of the film's faces, which the potential and the assumed amount of hydrogen set, and the standard errors leave that out. The potential feels no long-range field, and nothing keeps a film unpolarised. So a stack's barriers are for the film's middle, between faces whose own can differ by 2 eV. An insulator that is grown on a sheet may meet it quite differently, and its screening of the sheet's gap isn't included.", "A stack has a gap if r²SCAN gives it over 0.3 eV at its one k-point. The others are averaged in, and the mean is unsound if they are the majority.", "By our own rule, a cell is partly crystallised if its cations' strongest Bragg peak is over half a perfect crystal's. Glassy ones have 0.15 to 0.4 of it, and some lie between.", "The hybrid's gaps of these glasses can miss those of real films by about 2 eV either way. Silica's is 9.9 eV against a measured 8.9 (Afanas'ev and Stesmans, 2000).", "The quick quench leaves defects in some films, such as molecules of water, or silicon with under four anions."], "this_stack": {"electron_barrier_ev": 3.188, "hole_barrier_ev": 4.843, "r2scan_gap_at_one_k_point_ev": 1.998}, "mean_of_all_stacks": {"electron_barrier_ev": 2.785, "hole_barrier_ev": 5.245, "percent_with_a_gap": 93.75}, "partly_crystallised": false, "strongest_bragg_peak_of_the_cations": 0.233, "closest_pair_across_without_hydrogen": {"atoms": "Se–O", "angstrom": 3.04}, "hydrogens_on_no_anion": 0, "oxygens_with_two_or_more_hydrogens": 0, "silicons_with_under_four_anions": 1, "quench_ps": 13.8, "structure_from_learned_potential": {"lattice_angstrom": [[11.46, 0.0, 0.0], [-5.73, 9.924, 0.0], [0.0, 0.0, 27.965]], "sites_fractional": [["Mo", 0.1736, 0.6902, 0.0592], ["Se", 0.8398, 0.3566, 0.0006], ["Se", 0.8402, 0.3567, 0.1192], ["Mo", 0.3397, 0.0247, 0.0602], ["Se", 0.0061, 0.6899, 0.0004], ["Se", 0.0063, 0.6901, 0.1178], ["Mo", 0.1726, 0.1894, 0.0603], ["Se", 0.8405, 0.8573, 0.0005], ["Se", 0.841, 0.8578, 0.1191], ["Mo", 0.34, 0.5243, 0.06], ["Se", 0.0071, 0.1904, 0.0007], ["Se", 0.0063, 0.1907, 0.1192], ["Mo", 0.5077, 0.857, 0.0598], ["Se", 0.1739, 0.5237, 0.0003], ["Se", 0.1733, 0.5248, 0.1186], ["Mo", 0.5072, 0.3572, 0.0604], ["Se", 0.1737, 0.0244, 0.0006], ["Se", 0.1731, 0.0238, 0.1196], ["Mo", 0.6746, 0.6909, 0.0601], ["Se", 0.339, 0.3566, 0.0016], ["Se", 0.3399, 0.3575, 0.1194], ["Mo", 0.8407, 0.0239, 0.0599], ["Se", 0.5073, 0.6899, 0.0008], ["Se", 0.5075, 0.6904, 0.119], ["Mo", 0.6738, 0.1901, 0.0602], ["Se", 0.3407, 0.8586, 0.001], ["Se", 0.3405, 0.8576, 0.1181], ["Mo", 0.8396, 0.5227, 0.06], ["Se", 0.5074, 0.1906, 0.0014], ["Se", 0.5071, 0.1906, 0.1195], ["Mo", 0.0075, 0.8584, 0.0596], ["Se", 0.6744, 0.5244, 0.0016], ["Se", 0.6737, 0.5241, 0.1192], ["Mo", 0.0069, 0.3572, 0.0597], ["Se", 0.674, 0.0239, 0.0007], ["Se", 0.6735, 0.023, 0.1192], ["Si", 0.5265, 0.2468, 0.6769], ["O", 0.1137, 0.4282, 0.6006], ["Si", 0.1488, 0.2022, 0.3805], ["O", 0.1265, 0.6337, 0.3698], ["Si", 0.6704, 0.1745, 0.4615], ["Si", 0.0584, 0.4324, 0.2662], ["O", 0.8921, 0.5343, 0.6339], ["O", 0.8723, 0.9289, 0.3094], ["O", 0.9461, 0.3583, 0.6728], ["O", 0.2621, 0.9687, 0.7322], ["O", 0.1898, 0.1391, 0.708], ["Si", 0.0547, 0.7079, 0.2626], ["O", 0.4668, 0.5539, 0.4454], ["Si", 0.1762, 0.4669, 0.8297], ["O", 0.7744, 0.4173, 0.7827], ["O", 0.6647, 0.4539, 0.2337], ["O", 0.1087, 0.6882, 0.473], ["O", 0.0449, 0.9438, 0.774], ["O", 0.6651, 0.2268, 0.2659], ["O", 0.9956, 0.2193, 0.5442], ["O", 0.5535, 0.2748, 0.8305], ["Si", 0.7877, 0.2025, 0.2825], ["O", 0.4379, 0.0891, 0.6625], ["O", 0.925, 0.2942, 0.2504], ["Si", 0.6997, 0.824, 0.8153], ["O", 0.8019, 0.2228, 0.4272], ["Si", 0.2053, 0.5662, 0.347], ["O", 0.4667, 0.882, 0.8149], ["O", 0.6973, 0.5353, 0.8467], ["O", 0.4421, 0.6949, 0.703], ["O", 0.1036, 0.4251, 0.3208], ["O", 0.3019, 0.0537, 0.282], ["Si", 0.0355, 0.9139, 0.6202], ["Si", 0.3714, 0.0466, 0.4142], ["O", 0.1895, 0.5656, 0.6807], ["O", 0.8509, 0.5794, 0.4539], ["Si", 0.1169, 0.0084, 0.4591], ["Si", 0.9859, 0.0758, 0.5405], ["Si", 0.5927, 0.805, 0.7171], ["O", 0.3752, 0.7402, 0.2139], ["O", 0.2129, 0.1992, 0.3281], ["Si", 0.5532, 0.4009, 0.8565], ["O", 0.2952, 0.8994, 0.386], ["O", 0.6926, 0.6567, 0.2925], ["O", 0.3113, 0.6101, 0.8217], ["O", 0.8262, 0.967, 0.5347], ["Si", 0.4303, 0.7465, 0.8461], ["Si", 0.9342, 0.6244, 0.5857], ["O", 0.1764, 0.9346, 0.6405], ["O", 0.7341, 0.0426, 0.2801], ["O", 0.5484, 0.2661, 0.7345], ["O", 0.6006, 0.8, 0.3238], ["O", 0.9043, 0.5079, 0.8659], ["Si", 0.9943, 0.717, 0.4509], ["Si", 0.1923, 0.0514, 0.7532], ["O", 0.6336, 0.5302, 0.4971], ["O", 0.1951, 0.4814, 0.2345], ["O", 0.2727, 0.1632, 0.7952], ["O", 0.3861, 0.1525, 0.3731], ["O", 0.1916, 0.3403, 0.6698], ["O", 0.5536, 0.8574, 0.5528], ["Si", 0.381, 0.4891, 0.3986], ["O", 0.2855, 0.5528, 0.3908], ["O", 0.6472, 0.7859, 0.4814], ["O", 0.8417, 0.2552, 0.8685], ["Si", 0.7418, 0.943, 0.321], ["O", 0.8316, 0.2539, 0.3367], ["O", 0.2718, 0.0349, 0.4582], ["O", 0.7263, 0.9789, 0.8133], ["O", 0.8246, 0.5346, 0.5454], ["O", 0.1568, 0.7954, 0.2197], ["O", 0.2796, 0.3289, 0.406], ["O", 0.6912, 0.8373, 0.6716], ["O", 0.8542, 0.3223, 0.5847], ["O", 0.9433, 0.7673, 0.5961], ["O", 0.0176, 0.2222, 0.3838], ["O", 0.6733, 0.0533, 0.4928], ["O", 0.3534, 0.3819, 0.7423], ["Si", 0.3314, 0.6941, 0.6662], ["Si", 0.6046, 0.9909, 0.7871], ["O", 0.6775, 0.3053, 0.6539], ["O", 0.0459, 0.4584, 0.5161], ["O", 0.4345, 0.4152, 0.832], ["O", 0.0357, 0.4397, 0.8037], ["Si", 0.1365, 0.6225, 0.5199], ["O", 0.3743, 0.7528, 0.8986], ["O", 0.4768, 0.2939, 0.2959], ["Si", 0.3401, 0.1724, 0.32], ["Si", 0.4236, 0.7058, 0.558], ["Si", 0.9727, 0.835, 0.8164], ["O", 0.9438, 0.9191, 0.6643], ["O", 0.6471, 0.1452, 0.7869], ["Si", 0.833, 0.9634, 0.6566], ["O", 0.0838, 0.0958, 0.4956], ["O", 0.8359, 0.8331, 0.8332], ["Si", 0.8368, 0.3723, 0.6379], ["O", 0.7444, 0.461, 0.3123], ["Si", 0.7457, 0.4823, 0.495], ["O", 0.0254, 0.77, 0.396], ["O", 0.0105, 0.8533, 0.4757], ["Si", 0.1504, 0.7833, 0.3658], ["O", 0.8554, 0.097, 0.6378], ["O", 0.0773, 0.8784, 0.8608], ["Si", 0.7596, 0.5735, 0.2723], ["O", 0.595, 0.9432, 0.7322], ["O", 0.4728, 0.6026, 0.539], ["O", 0.0842, 0.6643, 0.5675], ["O", 0.3013, 0.6638, 0.3041], ["O", 0.6917, 0.3194, 0.4852], ["Si", 0.2927, 0.2963, 0.6932], ["Si", 0.8594, 0.1812, 0.3817], ["Si", 0.6268, 0.3415, 0.2777], ["Si", 0.1053, 0.4157, 0.6581], ["O", 0.1256, 0.8015, 0.3093], ["O", 0.481, 0.5361, 0.352], ["Si", 0.6314, 0.2757, 0.7821], ["O", 0.3791, 0.6818, 0.6132], ["Si", 0.9617, 0.406, 0.8571], ["O", 0.4255, 0.3092, 0.6645], ["O", 0.5223, 0.0982, 0.435], ["Si", 0.3142, 0.3219, 0.7958], ["Si", 0.6763, 0.9202, 0.5138], ["Si", 0.9974, 0.3526, 0.5609], ["O", 0.4573, 0.5957, 0.2618], ["O", 0.5282, 0.3755, 0.913], ["O", 0.5698, 0.7401, 0.8501], ["O", 0.7681, 0.0196, 0.3722], ["O", 0.0264, 0.5557, 0.2641], ["O", 0.1017, 0.058, 0.406], ["O", 0.1071, 0.448, 0.8837], ["Si", 0.3323, 0.6198, 0.2519], ["Si", 0.8273, 0.5374, 0.8223], ["Si", 0.5527, 0.645, 0.3093], ["O", 0.3203, 0.8279, 0.6716], ["O", 0.653, 0.7598, 0.7617], ["O", 0.1915, 0.3389, 0.8158], ["O", 0.0503, 0.0296, 0.5835], ["Si", 0.2977, 0.9546, 0.6763], ["O", 0.9063, 0.6899, 0.2548], ["O", 0.2969, 0.6829, 0.525], ["O", 0.9255, 0.6823, 0.7988], ["Si", 0.5615, 0.6211, 0.4911], ["H", 0.319, 0.7815, 0.2146], ["H", 0.1184, 0.7726, 0.1878], ["H", 0.2269, 0.9649, 0.2886], ["H", 0.8577, 0.8444, 0.297], ["H", 0.0678, 0.8086, 0.8822], ["H", 0.8389, 0.1796, 0.8522], ["H", 0.4399, 0.3484, 0.9255], ["H", 0.4297, 0.8307, 0.9178]]}, "structure_after_r2scan": {"lattice_angstrom": [[11.46, 0.0, 0.0], [-5.73, 9.924, 0.0], [0.0, 0.0, 27.965]], "sites_fractional": [["Mo", 0.1955, 0.7286, 0.0592], ["Se", 0.8604, 0.394, 0.0004], ["Se", 0.862, 0.3959, 0.1198], ["Mo", 0.3612, 0.0627, 0.0605], ["Se", 0.0276, 0.7286, 0.0], ["Se", 0.0271, 0.7287, 0.1172], ["Mo", 0.1942, 0.2284, 0.0603], ["Se", 0.8614, 0.8963, 0.0002], ["Se", 0.8622, 0.8959, 0.1194], ["Mo", 0.3616, 0.5631, 0.0601], ["Se", 0.0281, 0.2288, 0.0006], ["Se", 0.0281, 0.2296, 0.1197], ["Mo", 0.5292, 0.8954, 0.0603], ["Se", 0.195, 0.5618, 0.0001], ["Se", 0.1942, 0.5627, 0.119], ["Mo", 0.529, 0.3959, 0.0605], ["Se", 0.1959, 0.0635, 0.0004], ["Se", 0.1939, 0.062, 0.1198], ["Mo", 0.6958, 0.729, 0.0599], ["Se", 0.3611, 0.3955, 0.0015], ["Se", 0.3614, 0.396, 0.1197], ["Mo", 0.8616, 0.0624, 0.0602], ["Se", 0.5291, 0.729, 0.0006], ["Se", 0.5297, 0.7286, 0.1195], ["Mo", 0.6951, 0.2283, 0.0608], ["Se", 0.363, 0.8973, 0.001], ["Se", 0.3616, 0.8953, 0.1191], ["Mo", 0.86, 0.5606, 0.0596], ["Se", 0.5287, 0.2278, 0.0018], ["Se", 0.5282, 0.229, 0.1203], ["Mo", 0.0285, 0.8972, 0.0594], ["Se", 0.6947, 0.5622, 0.0007], ["Se", 0.6955, 0.5628, 0.1196], ["Mo", 0.0282, 0.3959, 0.0598], ["Se", 0.6951, 0.0624, 0.0009], ["Se", 0.6952, 0.0615, 0.1201], ["Si", 0.5209, 0.239, 0.6768], ["O", 0.1083, 0.4167, 0.6009], ["Si", 0.144, 0.1905, 0.3805], ["O", 0.1207, 0.6196, 0.3716], ["Si", 0.6649, 0.1626, 0.4618], ["Si", 0.0522, 0.4199, 0.2668], ["O", 0.8872, 0.5238, 0.6344], ["O", 0.8661, 0.9144, 0.3128], ["O", 0.9411, 0.3477, 0.6732], ["O", 0.2574, 0.9618, 0.7323], ["O", 0.1889, 0.1344, 0.7071], ["Si", 0.047, 0.6922, 0.2638], ["O", 0.4615, 0.54, 0.4459], ["Si", 0.1739, 0.4651, 0.8285], ["O", 0.7686, 0.4089, 0.7791], ["O", 0.6598, 0.4399, 0.2331], ["O", 0.1029, 0.6777, 0.4742], ["O", 0.038, 0.94, 0.7718], ["O", 0.6607, 0.2148, 0.2668], ["O", 0.9895, 0.2075, 0.5447], ["O", 0.5514, 0.2713, 0.8302], ["Si", 0.7828, 0.1894, 0.2829], ["O", 0.4305, 0.082, 0.6616], ["O", 0.9203, 0.28, 0.2511], ["Si", 0.6943, 0.8162, 0.8163], ["O", 0.7966, 0.211, 0.4277], ["Si", 0.2007, 0.5554, 0.347], ["O", 0.4636, 0.8769, 0.8156], ["O", 0.6896, 0.5331, 0.8395], ["O", 0.4344, 0.6837, 0.7036], ["O", 0.1017, 0.4128, 0.321], ["O", 0.2974, 0.0388, 0.2833], ["Si", 0.0291, 0.9025, 0.6207], ["Si", 0.3653, 0.0339, 0.4146], ["O", 0.1817, 0.5594, 0.6799], ["O", 0.8451, 0.5678, 0.4544], ["Si", 0.1115, 0.997, 0.4595], ["Si", 0.9802, 0.0641, 0.5409], ["Si", 0.5849, 0.7935, 0.7182], ["O", 0.3747, 0.7337, 0.2146], ["O", 0.2078, 0.1865, 0.3282], ["Si", 0.5515, 0.3988, 0.8554], ["O", 0.2894, 0.8865, 0.3868], ["O", 0.684, 0.6449, 0.2894], ["O", 0.3128, 0.6055, 0.8219], ["O", 0.8207, 0.9549, 0.5347], ["Si", 0.4269, 0.7427, 0.8476], ["Si", 0.9293, 0.6138, 0.5863], ["O", 0.1697, 0.9231, 0.641], ["O", 0.7289, 0.0292, 0.2811], ["O", 0.5382, 0.2543, 0.7346], ["O", 0.5937, 0.7867, 0.3245], ["O", 0.9005, 0.5117, 0.8608], ["Si", 0.9885, 0.7057, 0.4517], ["Si", 0.1878, 0.0458, 0.7527], ["O", 0.6285, 0.5184, 0.4985], ["O", 0.1872, 0.4742, 0.234], ["O", 0.2656, 0.1559, 0.7952], ["O", 0.3801, 0.1401, 0.3737], ["O", 0.1911, 0.3377, 0.6709], ["O", 0.5481, 0.8455, 0.5531], ["Si", 0.3784, 0.4778, 0.3983], ["O", 0.2869, 0.5456, 0.3895], ["O", 0.6405, 0.7731, 0.482], ["O", 0.836, 0.2607, 0.8636], ["Si", 0.7351, 0.9294, 0.3222], ["O", 0.8265, 0.2411, 0.3372], ["O", 0.266, 0.0225, 0.4587], ["O", 0.7226, 0.9714, 0.8123], ["O", 0.8208, 0.5235, 0.5457], ["O", 0.1524, 0.7769, 0.2216], ["O", 0.2742, 0.3182, 0.4058], ["O", 0.6846, 0.8254, 0.673], ["O", 0.8489, 0.3114, 0.5853], ["O", 0.9371, 0.7562, 0.5963], ["O", 0.0119, 0.209, 0.3842], ["O", 0.6675, 0.041, 0.493], ["O", 0.3531, 0.3753, 0.7431], ["Si", 0.326, 0.686, 0.6665], ["Si", 0.6003, 0.9834, 0.787], ["O", 0.6723, 0.2956, 0.6543], ["O", 0.0398, 0.447, 0.5167], ["O", 0.4235, 0.4036, 0.8345], ["O", 0.038, 0.4456, 0.801], ["Si", 0.1308, 0.6111, 0.5207], ["O", 0.3649, 0.7474, 0.8988], ["O", 0.4709, 0.28, 0.2957], ["Si", 0.3348, 0.1592, 0.3202], ["Si", 0.418, 0.6942, 0.5584], ["Si", 0.9663, 0.8273, 0.813], ["O", 0.9372, 0.9065, 0.6649], ["O", 0.6409, 0.137, 0.7857], ["Si", 0.8263, 0.9511, 0.6579], ["O", 0.0791, 0.0847, 0.4962], ["O", 0.8322, 0.8263, 0.8328], ["Si", 0.8316, 0.3617, 0.6385], ["O", 0.7361, 0.4507, 0.3124], ["Si", 0.7405, 0.4706, 0.4956], ["O", 0.0203, 0.7579, 0.3969], ["O", 0.0042, 0.8421, 0.4763], ["Si", 0.1444, 0.7691, 0.3668], ["O", 0.85, 0.0846, 0.6384], ["O", 0.0747, 0.8648, 0.8556], ["Si", 0.7524, 0.5614, 0.2714], ["O", 0.5883, 0.9327, 0.7322], ["O", 0.4666, 0.5904, 0.5396], ["O", 0.0796, 0.653, 0.5685], ["O", 0.2911, 0.6554, 0.3037], ["O", 0.6868, 0.3076, 0.4858], ["Si", 0.2921, 0.2923, 0.6936], ["Si", 0.8539, 0.1685, 0.3822], ["Si", 0.6215, 0.3293, 0.2776], ["Si", 0.1008, 0.408, 0.6586], ["O", 0.1176, 0.786, 0.3105], ["O", 0.4807, 0.5235, 0.3524], ["Si", 0.6255, 0.2677, 0.7816], ["O", 0.3737, 0.672, 0.6136], ["Si", 0.9594, 0.4105, 0.8537], ["O", 0.4237, 0.3053, 0.6642], ["O", 0.5166, 0.086, 0.4355], ["Si", 0.3077, 0.3148, 0.7964], ["Si", 0.6705, 0.908, 0.514], ["Si", 0.9916, 0.341, 0.5613], ["O", 0.4451, 0.5812, 0.2633], ["O", 0.5423, 0.3852, 0.9125], ["O", 0.567, 0.7373, 0.8525], ["O", 0.7614, 0.0067, 0.3733], ["O", 0.0136, 0.5386, 0.2673], ["O", 0.0972, 0.0466, 0.4065], ["O", 0.101, 0.4464, 0.8817], ["Si", 0.3248, 0.6112, 0.2519], ["Si", 0.8203, 0.5342, 0.8166], ["Si", 0.5462, 0.6322, 0.3091], ["O", 0.3181, 0.8216, 0.6719], ["O", 0.6435, 0.7483, 0.7632], ["O", 0.1845, 0.3345, 0.8139], ["O", 0.0439, 0.0183, 0.5842], ["Si", 0.2926, 0.9466, 0.6766], ["O", 0.9005, 0.6779, 0.2548], ["O", 0.2912, 0.6707, 0.5254], ["O", 0.9151, 0.6775, 0.7914], ["Si", 0.5554, 0.6082, 0.4917], ["H", 0.3176, 0.7739, 0.213], ["H", 0.1145, 0.7646, 0.1895], ["H", 0.2238, 0.9489, 0.289], ["H", 0.8591, 0.8443, 0.292], ["H", 0.0575, 0.8007, 0.8806], ["H", 0.8414, 0.183, 0.8538], ["H", 0.4627, 0.3755, 0.928], ["H", 0.4023, 0.8298, 0.9169]]}, "definitions": "The barrier for holes is the channel's valence edge less the insulator's, and that for electrons is the insulator's conduction edge less the channel's. By our own rule, the glass's valence edge passes over one filled level for every 20 anions, which in oxides usually puts it 0.2 to 0.7 eV under the highest, and with nitrogen can put it further. Its conduction edge passes over up to as many empty levels that are spread over fewer than ten atoms.", "run_times": ["r²SCAN and HSE06 on the channel in our DFT code, 2 runs (3 to 12 atoms): 10 to 58 s each on 16 vCPUs (AMD EPYC).", "melt, quench and vibrations of the glass with PET-MAD, 6 runs (117 atoms): 2,438 to 2,602 s each on 4 vCPUs (AMD EPYC).", "r²SCAN relaxation of the glass in our DFT code, 6 runs (117 atoms): 114 to 294 s each on 16 vCPUs (AMD EPYC, Intel Xeon).", "levels of the glass in our DFT code, once with HSE06 and twice with dielectric-dependent PBE0, 6 runs (117 atoms): 205 to 374 s each on 16 vCPUs (AMD EPYC, Intel Xeon).", "melt and quench of the film with PET-MAD, 16 runs (150 atoms): 1,723 to 2,804 s each on 4 vCPUs (AMD EPYC).", "relaxation of the sheet on the film with PET-MAD and D3, 16 runs (186 atoms): 234 to 992 s each on 4 vCPUs (AMD EPYC, Intel Xeon).", "r²SCAN+rVV10 relaxation of the stack in our DFT code, 16 runs (186 atoms): 71 to 304 s each on 16 vCPUs (AMD EPYC, Intel Xeon)."]}